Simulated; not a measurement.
{"formula": "CaTe2O5", "space_group": "P2_1/c", "property": "phonon spectrum", "method": {"name": "harmonic phonons by finite displacements in r²SCAN", "program": "The DFT code for the forces and phonopy 4.13 for the interpolation, with our own scripts for the force constants and sums", "known_error": "In our tests of r²SCAN on insulators without moments, the highest optical frequency at Γ, without any longitudinal shift, was typically 1.3% from the measured one (91 crystals) and the entropy at 298 K 1.2% (62), with nine in ten within about 6 and 4%, but one soft polar mode was 30% too low."}, "notes": ["The force constants are from frozen waves at 8 distinct wavevectors, on a superlattice that is at least 11 Å across.", "The LO–TO splitting is from Born charges and ε∞ found by perturbation theory with r²SCAN.", "The sums over the modes are given whether or not the crystal survives to each temperature, and leave out anharmonicity and thermal expansion.", "An instability between the calculated wavevectors could be missed, as could a weak one to a uniform strain.", "The Debye temperature is that of a Debye spectrum with the same mean frequency, and can lie far from the usual one, which rests on the sound waves.", "The dispersion's lines are in the reciprocal axes of the conventional cell, and run from Γ up to the wave that doubles the primitive cell. A point with * is interpolated, which is least sure for the lowest branches, and can make a real mode imaginary. At ζ = 0 the longitudinal modes have their shift for that direction. Only the lowest and the highest modes are listed, and … stands for the rest.", "Wavevectors q are in the reciprocal axes of the conventional cell.", "The values leave out spin–orbit coupling.", "The remaining notes are on the crystal's structure and ground state.", "The gap in r²SCAN is typically 20 to 30% too narrow, by our tests."], "structure": {"cell": {"a": 9.469, "b": 5.735, "c": 11.093, "beta": 114.76}, "sites": [["Ca", "4e", 0.0221, 0.2012, 0.1396], ["Te", "4e", 0.2612, 0.6809, 0.2215], ["Te", "4e", 0.3492, 0.143, 0.4901], ["O", "4e", 0.1171, 0.6428, 0.5866], ["O", "4e", 0.1391, 0.511, 0.2855], ["O", "4e", 0.2043, 0.522, 0.8453], ["O", "4e", 0.2253, 0.0883, 0.5977], ["O", "4e", 0.4779, 0.6066, 0.0909]], "relaxed_in": "r²SCAN", "starting_structure": "a measured one from the Crystallography Open Database"}, "values": {"has_imaginary_modes": false, "highest_frequency_cm-1": 802, "optical_frequencies_at_gamma_cm-1": [55, 56, 56, 60, 64, 64, 64, 78, 80, 91, 96, 101, 104, 113, 114, 123, 126, 132, 133, 138, 140, 145, 146, 149, 156, 159, 161, 162, 177, 178, 180, 194, 195, 203, 204, 207, 219, 224, 227, 227, 238, 244, 256, 257, 273, 280, 298, 299, 300, 311, 313, 315, 320, 324, 326, 342, 351, 370, 372, 385, 392, 408, 408, 408, 416, 424, 427, 434, 440, 487, 504, 515, 521, 562, 566, 581, 616, 649, 650, 652, 675, 701, 705, 717, 718, 721, 726, 733, 752, 779, 782, 795, 796], "frequencies_at_zone_boundary_cm-1": {"q = (1/2, 0, 0)": [23, 36, 46, 47, 49, 52, 60, 63, 64, 66, 69, 80, 86, 100, 103, 111, 111, 114, 124, 126, 130, 132, 136, 141, 142, 146, 147, 150, 152, 168, 172, 186, 187, 191, 196, 199, 201, 202, 205, 206, 220, 230, 232, 233, 250, 265, 271, 272, 284, 289, 299, 300, 307, 311, 322, 331, 334, 335, 336, 344, 374, 382, 390, 392, 402, 412, 419, 422, 428, 433, 437, 452, 489, 492, 516, 522, 564, 578, 587, 638, 650, 652, 657, 676, 707, 711, 714, 720, 727, 728, 733, 759, 776, 792, 796, 798], "q = (0, 0, 1/2)": [34, 34, 38, 38, 54, 54, 58, 58, 69, 69, 78, 78, 89, 89, 111, 111, 117, 117, 123, 123, 132, 132, 136, 136, 143, 143, 146, 146, 163, 163, 172, 172, 188, 188, 196, 196, 203, 203, 211, 211, 222, 222, 233, 233, 259, 259, 270, 270, 285, 285, 299, 299, 311, 311, 315, 315, 333, 333, 356, 356, 373, 373, 397, 397, 408, 408, 420, 420, 428, 428, 438, 438, 498, 498, 521, 521, 565, 565, 602, 602, 651, 651, 678, 678, 706, 706, 717, 717, 726, 726, 757, 757, 786, 786, 796, 796], "q = (1/2, 0, 1/2)": [34, 34, 37, 37, 50, 50, 58, 58, 71, 71, 77, 77, 97, 97, 102, 102, 113, 113, 126, 126, 128, 128, 136, 136, 143, 143, 160, 160, 160, 160, 183, 183, 186, 186, 194, 194, 201, 201, 205, 205, 223, 223, 238, 238, 258, 258, 267, 267, 290, 290, 298, 298, 312, 312, 318, 318, 328, 328, 354, 354, 367, 367, 400, 400, 410, 410, 415, 415, 430, 430, 455, 455, 493, 493, 518, 518, 568, 568, 631, 631, 651, 651, 660, 660, 711, 711, 718, 718, 727, 727, 745, 745, 781, 781, 797, 797], "q = (0, 1/2, 0)": [37, 37, 50, 50, 58, 58, 75, 75, 80, 80, 89, 89, 99, 99, 108, 108, 116, 116, 119, 119, 132, 132, 141, 141, 144, 144, 157, 157, 162, 162, 175, 175, 181, 181, 191, 191, 204, 204, 210, 210, 228, 228, 234, 234, 255, 255, 271, 271, 284, 284, 293, 293, 311, 311, 324, 324, 337, 337, 357, 357, 368, 368, 390, 390, 400, 400, 413, 413, 419, 419, 454, 454, 512, 512, 520, 520, 565, 565, 592, 592, 650, 650, 657, 657, 710, 710, 714, 714, 723, 723, 755, 755, 780, 780, 799, 799], "q = (1/2, 1/2, 1/2)": [43, 43, 55, 55, 59, 59, 66, 66, 84, 84, 89, 89, 100, 100, 104, 104, 116, 116, 119, 119, 126, 126, 130, 130, 145, 145, 158, 158, 162, 162, 180, 180, 193, 193, 194, 194, 204, 204, 215, 215, 226, 226, 226, 226, 257, 257, 280, 280, 284, 284, 293, 293, 316, 316, 319, 319, 335, 335, 342, 342, 370, 370, 390, 390, 404, 404, 411, 411, 427, 427, 459, 459, 495, 495, 522, 522, 569, 569, 608, 608, 648, 648, 650, 650, 707, 707, 716, 716, 731, 731, 750, 750, 780, 780, 800, 800], "q = (0, 1/2, 1/2)": [43, 43, 55, 55, 59, 59, 73, 73, 75, 75, 92, 92, 100, 100, 107, 107, 114, 114, 123, 123, 131, 131, 136, 136, 144, 144, 156, 156, 157, 157, 177, 177, 181, 181, 196, 196, 206, 206, 208, 208, 223, 223, 234, 234, 259, 259, 278, 278, 285, 285, 293, 293, 315, 315, 319, 319, 338, 338, 347, 347, 371, 371, 397, 397, 403, 403, 416, 416, 418, 418, 452, 452, 500, 500, 524, 524, 565, 565, 592, 592, 650, 650, 657, 657, 708, 708, 715, 715, 724, 724, 757, 757, 777, 777, 801, 801], "q = (1/2, 1/2, 0)": [46, 46, 54, 54, 62, 62, 65, 65, 79, 79, 90, 90, 96, 96, 109, 109, 113, 113, 120, 120, 129, 129, 139, 139, 145, 145, 148, 148, 166, 166, 177, 177, 185, 185, 194, 194, 206, 206, 218, 218, 224, 224, 231, 231, 258, 258, 275, 275, 284, 284, 294, 294, 306, 306, 316, 316, 342, 342, 351, 351, 371, 371, 384, 384, 400, 400, 415, 415, 421, 421, 461, 461, 500, 500, 521, 521, 568, 568, 606, 606, 648, 648, 651, 651, 706, 706, 718, 718, 729, 729, 751, 751, 777, 777, 802, 802]}, "dispersion_cm-1": {"(ζ, 0, 0)": {"ζ = 0": [0, 0, 0, 55, 56, 56, 61, 63, 63, 66, 78, 80, 91, 96, 102, 104, 113, 114, "…", 752, 782, 794, 795, 796], "ζ = 1/4*": [13, 21, 33, 49, 54, 55, 57, 63, 63, 69, 71, 86, 91, 93, 102, "…", 754, 780, 792, 795, 798], "ζ = 1/2": [23, 36, 46, 47, 49, 52, 60, 63, 64, 66, 69, 80, 86, 100, 103, "…", 759, 776, 792, 796, 798]}, "(0, ζ, 0)": {"ζ = 0": [0, 0, 0, 55, 56, 58, 60, 63, 64, 64, 78, 87, 91, 96, 101, 104, 113, "…", 758, 779, 790, 795, 796], "ζ = 1/4*": [18, 29, 41, 48, 59, 61, 67, 67, 70, 82, 86, 87, 97, 98, 99, "…", 757, 779, 785, 797, 799], "ζ = 1/2": [37, 37, 50, 50, 58, 58, 75, 75, 80, 80, 89, 89, 99, 99, 108, 108, 116, 116, 119, 119, 132, 132, 141, 141, 144, 144, 157, 157, 162, 162, "…", 714, 714, 723, 723, 755, 755, 780, 780, 799, 799]}, "(0, 0, ζ)": {"ζ = 0": [0, 0, 0, 55, 56, 56, 63, 63, 63, 70, 78, 80, 91, 96, 103, 104, 113, 114, "…", 760, 782, 791, 795, 796], "ζ = 1/4*": [17, 21, 29, 50, 50, 55, 60, 65, 66, 72, 75, 80, 88, 95, 106, 109, "…", 759, 783, 789, 796, 796], "ζ = 1/2": [34, 34, 38, 38, 54, 54, 58, 58, 69, 69, 78, 78, 89, 89, 111, 111, 117, 117, 123, 123, 131, 131, 136, 136, 143, 143, 146, 146, 163, 163, "…", 717, 717, 726, 726, 757, 757, 786, 786, 796, 796]}}, "density_of_states": {"bin_width_cm-1": 50, "percent_of_modes": [3, 11, 13, 10, 8, 7, 8, 5, 7, 3, 3, 3, 2, 3, 7, 5, 1]}, "mean_frequency_cm-1": 330, "mean_frequency_by_element_cm-1": {"Ca": 215, "Te": 179, "O": 413}, "debye_temperature_of_the_mean_frequency_K": 633, "widest_gap_cm-1": 38, "branch_groups": [{"branches": 72, "range_cm-1": [0, 462], "kinetic_energy_percent": {"O": 53, "Te": 31, "Ca": 17}}, {"branches": 4, "range_cm-1": [487, 524], "kinetic_energy_percent": {"O": 95}}, {"branches": 4, "range_cm-1": [562, 640], "kinetic_energy_percent": {"O": 95}}, {"branches": 4, "range_cm-1": [648, 685], "kinetic_energy_percent": {"O": 91}}, {"branches": 8, "range_cm-1": [701, 765], "kinetic_energy_percent": {"O": 90}}, {"branches": 4, "range_cm-1": [775, 802], "kinetic_energy_percent": {"O": 92}}], "zero_point_energy_meV_per_atom": 61.3, "vibrational_free_energy_meV_per_atom": {"50 K": 61, "100 K": 58, "200 K": 46, "298 K": 25, "600 K": -74, "1000 K": -262}, "vibrational_entropy_J_per_K_mol_atoms": {"50 K": 2.7, "100 K": 7.5, "200 K": 16.4, "298 K": 23.6, "600 K": 38.8, "1000 K": 50.9}, "isochoric_heat_capacity_J_per_K_mol_atoms": {"50 K": 4.6, "100 K": 9.7, "200 K": 16.2, "298 K": 19.6, "600 K": 23.2, "1000 K": 24.3}, "isochoric_specific_heat_at_298_K_J_per_g_K": 0.417, "mean_on_site_force_constant_N_per_m": {"Ca": 127, "Te": 460, "O": 207}, "rms_displacement_along_one_axis_at_298_K_Å": {"Ca": 0.109, "Te": 0.102, "O": 0.125}, "rms_displacement_along_one_axis_at_0_K_Å": {"Ca": 0.051, "Te": 0.037, "O": 0.064}, "rms_displacement_by_axis_at_298_K_Å": {"Ca": {"a": 0.12, "b": 0.105, "c": 0.095}, "Te": {"a": 0.101, "b": 0.106, "c": 0.101}, "O": {"a": 0.128, "b": 0.126, "c": 0.116}}}, "ground_state": {"method": "r²SCAN", "program": "dft", "energy_above_hull_meV_per_atom": 0, "magnetic_order": "none"}, "notes_on_the_results": {"notes": ["The optical frequencies at Γ are without the shift of the longitudinal modes, which takes none above the highest.", "The zone's boundary is listed only where a wave doubles the cell. The softest mode there has 61% of its kinetic energy on Te, 23% on O and 16% on Ca, and moves the atoms mostly along b."]}, "run_times": {"this_property": ["r²SCAN single point, 49 runs (32 atoms, 16 k-points): 24 to 47 s each on 4 vCPUs (AMD EPYC), summing to 29 min.", "r²SCAN single point, 170 runs (64 atoms): from 20 s (8 k-points) to 39 s (2×2×2 k-mesh) on 16 vCPUs (AMD EPYC), summing to 72 min.", "r²SCAN DFPT permittivity and Born charges with their ground state (32 atoms, 16 k-points, further k-points of its own for the field's response): 33 s on 16 vCPUs (AMD EPYC).", "phonopy, phonon spectrum and thermal properties from given force constants (32 atoms): 9 s on 4 vCPUs (AMD EPYC).", "phonopy, phonon density of states from given force constants (32 atoms): 3 s on 4 vCPUs (AMD EPYC).", "phonopy, phonon dispersion from given force constants (32 atoms): 2 s on 4 vCPUs (AMD EPYC).", "Together these used 21 vCPU-hours."]}}